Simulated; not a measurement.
{"formula": "Ca2Au5Al3", "space_group": "Cmc2_1", "property": "orbital make-up of the electronic states", "method": {"name": "r²SCAN, with Löwdin's projections of the states", "program": "our DFT code", "known_error": "In our tests on 61 crystals, our DFT code and VASP agreed within 0.05 eV on a centre and 1 point on a share nine times in ten, but another choice of orbitals often changes a share by 10 to 60% of itself, and typically moves a centre by 0.1 eV, or by 0.3 for an early metal's d and 0.7 for a metal's p."}, "notes": ["Our DFT code projects the states on free atoms' orbitals, made orthogonal by Löwdin's method, and our own script averages over energy, so counts and shares are approximate.", "A shell's centre is the mean energy of the middle 80% of its filled states, over all its element's atoms, and its marks are the means around their 10% and 90% points. Its count includes its share of the bonds, so a formally empty shell has one too.", "Energies are from the Fermi level, and states are counted down to −12 eV, or −17 for Al 3p. A shell may have gaps between its marks, so its centre is a mean and needn't be a level. Weight in a distant band can pull a mark far out, and the centre too.", "Densities of states are of both spins, and are converged to about 5%, except beside narrow peaks and in dips. Those at the Fermi level are averaged over about 0.1 eV, so beside a steep edge they take in its tail.", "The rest of the states lies in shells that aren't named, such as most elements' outer s, or in no orbital, as between the atoms. Most metals' empty p shells aren't projected on, so their neighbours' counts and shares take in part of that weight.", "The empty d shell of Ca is projected on for the shares, and not for the counts.", "The d shell of Ca is wide enough to take in part of the neighbours' states, so its weight at the Fermi level can be too high.", "These states are calculated without spin–orbit coupling, which would split Au 5d."], "structure": {"cell": {"a": 4.5, "b": 24.503, "c": 7.103}, "sites": [["Ca", "4a", 0, 0.0211, 0], ["Ca", "4a", 0, 0.3205, 0.0749], ["Au", "4a", 0, 0.1027, 0.6977], ["Au", "4a", 0, 0.2089, 0.882], ["Au", "4a", 0, 0.2117, 0.3035], ["Au", "4a", 0, 0.3817, 0.4797], ["Au", "4a", 0, 0.4491, 0.8067], ["Al", "4a", 0, 0.1076, 0.3291], ["Al", "4a", 0, 0.2804, 0.5946], ["Al", "4a", 0, 0.4486, 0.1812]], "relaxed_in": "r²SCAN", "starting_structure": "a calculated one from the Alexandria database"}, "values": {"filled_shells": {"Au 5d": {"electrons_per_atom": 9.7, "centre_eV": -5.1, "lower_mark_eV": -6.3, "upper_mark_eV": -3.6}, "Al 3p": {"electrons_per_atom": 2.5, "centre_eV": -3.34, "lower_mark_eV": -6.8, "upper_mark_eV": -0.4}}, "states_at_the_fermi_level_per_eV_per_atom": 0.35, "mean_states_per_eV_per_atom_in_ranges_from_the_fermi_level": {"−1.5 to 0 eV": 0.35, "−0.3 to 0 eV": 0.36, "0 to 0.3 eV": 0.39, "0 to 1.5 eV": 0.36}, "shares_at_the_fermi_level_percent": {"Al 3p": 43, "Ca 3d": 20, "Au 5d": 11, "the rest": 26}, "states_at_the_fermi_level_per_eV_per_atom_of_its_element": {"Ca 3d": 0.35, "Au 5d": 0.074, "Al 3p": 0.51}}, "ground_state": {"method": "r²SCAN", "program": "our DFT code", "energy_above_hull_meV_per_atom": 84, "magnetic_order": "none"}, "notes_on_the_results": {"notes": ["Within 1.5 eV of the Fermi level the density of states, per eV and atom and averaged over about 0.1 eV, is highest (0.41) at +0.25 eV. Within 1.5 eV of the Fermi level it is lowest (0.27) at the lower end of that range."]}, "run_times": {"this_property": ["Our DFT code, r²SCAN single point with density of states, 2 runs (20 atoms, 320 k-points, 2,250-point k-mesh for the density of states): 7.9 to 11 min each on 16 vCPUs (Intel Xeon).", "Of these, the runs added for the analysis of the shells (methods run: r²SCAN) used 2.1 vCPU-hours.", "Of these, the runs added for the analysis of the Fermi level (methods run: r²SCAN) used 2.9 vCPU-hours.", "A calculation may also rest on runs that weren't added for it."]}}